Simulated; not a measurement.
{"formula": "ZrRh3B", "space_group": "Pm-3m", "property": "shifts of the vibrations at Γ with pressure", "method": {"name": "harmonic modes at Γ, from force constants by perturbation theory in r²SCAN, in cells with 2% less and more volume, with the shape and atoms relaxed", "program": "The DFT code, with our own scripts for the modes and their slopes", "known_error": "In our only test on a metal, Sb, the slope was nearly twice the measured one, while in 14 insulators without moments, half of 62 measured slopes, all under 10 cm⁻¹ per GPa, were met within 0.4."}, "notes": ["A Grüneisen parameter is −d ln ν/d ln V, and a slope is that times the frequency over the bulk modulus, both at zero pressure and 0 K.", "In our tests, two codes' Grüneisen parameters differed by up to 0.15 for lines above 170 cm⁻¹, and mostly by up to 0.4 for those from 90 to 150, and none under 90 was compared. For a line near 90 cm⁻¹ that pressure softens fast, they were −5.9 and −4.4.", "In our tests on 20 non-magnetic metals in r²SCAN, 1.5 times the k-points along each axis changed the highest line's Grüneisen parameter by 3% or less in 18, and by 10 and 14% in the other two.", "The k-points can move a metal's low modes far: in our tests a denser mesh raised one by half in one metal, and made a large imaginary one real in another."], "caution": "Some of these results are doubtful; see the notes after them.", "values": {"highest_mode_slope_cm-1_per_GPa": 5.1, "highest_mode_gruneisen_parameter": 2.17, "least_gruneisen_parameter_of_modes_from_50_cm-1": 2.17, "modes": [{"frequency_cm-1": 123, "symmetry": "T2u", "allowed_in": "neither Raman nor infrared", "gruneisen_parameter": 2.4, "slope_cm-1_per_GPa": 1.2, "kinetic_energy_and_motion": "Rh 100%"}, {"frequency_cm-1": 124, "symmetry": "T1u", "allowed_in": "infrared", "gruneisen_parameter": 3.4, "slope_cm-1_per_GPa": 1.8, "kinetic_energy_and_motion": "Rh 77%, Zr 16%"}, {"frequency_cm-1": 131, "symmetry": "T1u", "allowed_in": "infrared", "gruneisen_parameter": 2.2, "slope_cm-1_per_GPa": 1.2, "kinetic_energy_and_motion": "Zr 62%, Rh 33%"}, {"frequency_cm-1": 553, "symmetry": "T1u", "allowed_in": "infrared", "gruneisen_parameter": 2.17, "slope_cm-1_per_GPa": 5.1, "kinetic_energy_and_motion": "B 85%; stretches Rh–B"}], "bulk_modulus_GPa": 235}, "structure": {"cell": {"a": 4.11}, "sites": [["Zr", "1a", 0, 0, 0], ["Rh", "3c", 0, 0.5, 0.5], ["B", "1b", 0.5, 0.5, 0.5]], "relaxed_in": "r²SCAN", "starting_structure": "a calculated one from the Materials Project"}, "ground_state": {"method": "r²SCAN", "program": "dft", "energy_above_hull_meV_per_atom": 36, "magnetic_order": "none"}, "notes_on_the_results": {"notes": ["If it's really a metal, free electrons largely hide the infrared lines.", "A separate calculation of its harmonic spectrum, by frozen waves, found no imaginary mode at its own wavevectors."]}, "run_times": {"this_property": ["r²SCAN relaxation in a fixed cell, 3 runs (5 atoms, 1,372 k-points, 1 step): 7 to 8 s each on 4 vCPUs (AMD EPYC), summing to 22 s.", "r²SCAN DFPT Γ-point phonons with their ground state, 3 runs (5 atoms, 1,372 k-points): 1.8 to 2.0 min each on 16 vCPUs (AMD EPYC), summing to 5.6 min.", "Together these used 91 vCPU-minutes."]}}